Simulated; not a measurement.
{"formula": "ZrTi7N8", "space_group": "Fm-3m", "property": "vacancy", "of": {"defect": "N vacancy", "site": ["N", "8c", 0.25, 0.25, 0.25], "charge": 0}, "method": {"name": "r²SCAN supercell, relaxed in a fixed cell", "program": "dft", "known_error": "In 25 pure metals the vacancy's energy was 0.3 eV from the measured one on average and up to 1.1 eV off; no alloy or metallic compound was checked, and of magnetic compounds only two oxides, whose O vacancies were 0.3 and 0.9 eV too high."}, "notes": ["It is in a supercell of 96 atoms that repeats every 10.5 Å.", "In the compound the chemical potential of N is at most its element's, and wherever it is lower, the vacancy costs less by as much.", "An element's sites are numbered in the order in which the structure lists them."], "structure": {"cell": {"a": 8.569}, "sites": [["Zr", "4a", 0, 0, 0], ["Ti", "4b", 0.5, 0.5, 0.5], ["Ti", "24d", 0, 0.25, 0.25], ["N", "8c", 0.25, 0.25, 0.25], ["N", "24e", 0.2561, 0, 0]], "relaxed_in": "r²SCAN", "starting_structure": "an ordered model of a disordered alloy, made by putting other elements into a structure from the Materials Project or the Crystallography Open Database and relaxing it with the learned potential PET-OMat"}, "values": {"formation_energy_with_its_atom_put_in_its_element_eV": 2.92, "the_same_with_no_atom_moved_eV": 3.23, "element_as": "N₂ molecules", "change_of_net_moment_muB": 0.0}, "ground_state": {"method": "r²SCAN", "program": "dft", "energy_above_hull_meV_per_atom": 33, "magnetic_order": "none"}, "notes_on_the_results": {"notes": ["Of the sites that DFT relaxed, the cheapest is N1.", "Relaxing moves the nearest atoms: 6 Ti by 0.10 Å outwards on average.", "A learned potential (PET-OMat) gave DFT its first guesses, and found no other low minimum by pushing the atoms around this vacancy. Also relaxed: N2, 0.19 eV higher (its largest move is Ti's 0.09 Å). That comparison is only on the relaxation's coarser k-points."]}, "run_times": {"this_property": ["The learned potential PET-OMat, relaxations of a supercell with a vacancy (95 atoms, 2 defect positions): 40 s on 16 vCPUs (Intel Xeon).", "r²SCAN relaxation in a fixed cell, 3 runs (3×3×3 k-mesh): from 80 s (96 atoms, 4 steps) to 1.7 min (95 atoms, 5 steps) on 16 vCPUs (AMD EPYC), summing to 4.5 min.", "r²SCAN single point, 7 runs (95 atoms): from 70 s (3×3×3 k-mesh) to 5.7 min (180 k-points) on 16 vCPUs (AMD EPYC), summing to 18 min.", "r²SCAN single point, 2 runs (16 atoms): 20 s (162 k-points) and 2.0 min (1,080 k-points) on 4 vCPUs.", "Together these used 6.3 vCPU-hours.", "Its runs, timed or not, include those on the perfect crystal, but not any shared ones behind its element's energy."]}}